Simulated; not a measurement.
{"series": "Competing phases: rutile TiO₂ with n times 3 B for Ti and 1 interstitial B, in the lowest arrangement found, stress-free", "what_changes": "the share", "about": "These values are gathered from the members' own records, and the series may have further members that aren't given here. A pair of members is compared in the methods that have both. The methods disagree on it if two put it in opposite orders, each by more than any stated margin, and it's otherwise too close to tell if one is within that margin. Signs are counted likewise. A percentage is null where the mean size is within the margin. Agreement between methods doesn't show that they're right.", "quantities": [{"quantity": "the anatase phase's energy over the rutile one's, in meV per formula unit", "methods_and_checks": [{"for": ["n = 0"], "about": "DFT in VASP at 0 K, in small ordered cells, from structures that the learned potential PET-MAD proposed. Each functional has its own relaxations, but for HSE06, which is on the r²SCAN+rVV10 structures. Of the checks against measurements that bear on such cells, r²SCAN+rVV10 passed none and missed 1, as the members' records say. Every method here puts undoped anatase, brookite and α-PbO₂-type TiO₂ below rutile, though all three are measured to lie above it."}, {"for": ["n = 1 in 16 formula units, Ti₁₃B₄O₃₂", "n = 1 in 12 formula units, Ti₉B₄O₂₄"], "about": "DFT in VASP at 0 K, in small ordered cells, from structures that the learned potential PET-MAD proposed. Each functional has its own relaxations, but for HSE06, which is on the r²SCAN+rVV10 structures. Of the checks against measurements that bear on such cells, r²SCAN+rVV10 passed none and missed 1, as the members' records say. A doped cell is one arrangement in one shape of cell, either of which can decide the sign of a change. Every method here puts undoped anatase, brookite and α-PbO₂-type TiO₂ below rutile, though all three are measured to lie above it."}], "members": [{"member": "n = 0", "r²SCAN+rVV10": -4.3, "PBEsol": -62.8, "LDA": -34.6, "HSE06": -91.3}, {"member": "n = 1 in 16 formula units, Ti₁₃B₄O₃₂", "note": "As the cell repeats, its added B atoms form endless rows of sites under 4.7 Å apart, with the arrangement that is lowest in r²SCAN+rVV10 and PBEsol. The rutile cell ends in another form in the LDA than in r²SCAN+rVV10 and PBEsol, so their values are for different structures, in which some distances differ by about 0.8 Å or more, even at one volume. The rutile cell is partly rebuilt, since in the LDA its framework has 1 bond that the ideal phase lacks. ", "r²SCAN+rVV10": 60.5, "PBEsol": 9.4, "LDA": 48.4, "HSE06": -16.7}, {"member": "n = 1 in 12 formula units, Ti₉B₄O₂₄", "note": "As the cell repeats, its added B atoms form endless sheets of sites under 4.7 Å apart. The rutile cell is partly rebuilt, since its framework has 1 bond that the ideal phase lacks. The anatase cell ends in another form in PBEsol than in r²SCAN+rVV10 and the LDA, so their values are for different structures, in which some distances differ by about 1.1 Å or more, even at one volume. The anatase cell is partly rebuilt, since in r²SCAN+rVV10 and the LDA its framework has 2 bonds that the ideal phase lacks. The functionals end in different forms of the anatase cell, whose framework's bonds number 65 in r²SCAN+rVV10, 61 in PBEsol and 66 in the LDA. HSE06's energy for the anatase cell isn't for the form that r²SCAN+rVV10 kept, but for another of that functional's relaxed forms, which HSE06 puts 42 meV per formula unit lower.", "r²SCAN+rVV10": 53.7, "PBEsol": -1.8, "LDA": 9.7, "HSE06": -41.8}], "agreement": {"margin": 1.5, "all methods": {"on_each_member's_sign": {"agree": 1, "disagree": 2}, "on_each_pair's_order": {"agree": 3, "disagree": 0}}, "PBEsol against r²SCAN+rVV10": {"on_each_member's_sign": {"agree": 2, "disagree": 1}, "on_each_pair's_order": {"agree": 3, "disagree": 0}, "mean_difference": -55.0, "mean_absolute_difference_as_percent_of_the_mean_size": 139.3, "mean_absolute_difference_in_changes_between_members_as_percent_of_their_mean_size": 11.4}, "LDA against r²SCAN+rVV10": {"on_each_member's_sign": {"agree": 3, "disagree": 0}, "on_each_pair's_order": {"agree": 3, "disagree": 0}, "mean_difference": -28.8, "mean_absolute_difference_as_percent_of_the_mean_size": 72.9, "mean_absolute_difference_in_changes_between_members_as_percent_of_their_mean_size": 49.2}, "HSE06 against r²SCAN+rVV10": {"on_each_member's_sign": {"agree": 1, "disagree": 2}, "on_each_pair's_order": {"agree": 3, "disagree": 0}, "mean_difference": -86.6, "mean_absolute_difference_as_percent_of_the_mean_size": 219.2, "mean_absolute_difference_in_changes_between_members_as_percent_of_their_mean_size": 28.2}}}]}